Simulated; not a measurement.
{"formula": "Sr2Ni3Al9", "space_group": "C2/c", "property": "plasma frequency and Fermi velocity", "method": {"name": "r²SCAN", "program": "The DFT code and BoltzTraP2 26.3.1", "known_error": "In our tests on 28 metals, its plasma frequencies missed the measured ones by 13% in the median and were mostly too high, most of all in the magnets Fe and FeSn, at 1.7 and 2.6 times the measured."}, "notes": ["BoltzTraP2 interpolated the bands from 2573 irreducible k-points. The sums over the Fermi surface are at 300 K, without spin–orbit coupling. The plasma frequency is Drude's, unscreened. All electrons are taken to have one mean free path λ, which isn't calculated. Correlations that make electrons heavier are left out."], "values": {"plasma_frequency_eV": 2.96, "rms_fermi_velocity_1e5_m_per_s": 5.31, "resistivity_times_mean_free_path_1e-16_ohm_m2": 31.5, "lowest_plasma_frequency_eV": 1.92, "highest_plasma_frequency_eV": 3.36, "resistivity_times_mean_free_path_along_best_axis_1e-16_ohm_m2": 24.9, "resistivity_times_mean_free_path_along_worst_axis_1e-16_ohm_m2": 64.9}, "structure": {"cell": {"a": 13.104, "b": 7.493, "c": 10.527, "beta": 114.75}, "sites": [["Sr", "8f", 0.1692, 0.0837, 0.2493], ["Ni", "4c", 0.25, 0.25, 0], ["Ni", "8f", 0.0842, 0.2469, 0.5007], ["Al", "4e", 0, 0.3738, 0.25], ["Al", "8f", 0.0611, 0.0851, 0.931], ["Al", "8f", 0.0961, 0.4157, 0.0402], ["Al", "8f", 0.1017, 0.3184, 0.7466], ["Al", "8f", 0.2252, 0.4191, 0.4343]], "relaxed_in": "r²SCAN", "starting_structure": "a calculated one from the Alexandria database"}, "ground_state": {"method": "r²SCAN", "program": "dft", "energy_above_hull_meV_per_atom": 76, "magnetic_order": "none"}, "notes_on_the_results": {"notes": ["The plasma frequency is 1.92 eV at 2° from the normal to the ab plane and 3.36 across that direction, with a root mean square of 2.96. On their own k-mesh, these sums have 0.20 states per eV and atom at the Fermi level.", "The resistivity times λ is 24.9 × 10⁻¹⁶ Ω m² at 3° from a, 25.3 along b and 64.9 at 3° from the normal to the ab plane, with a harmonic mean of 31.5."]}, "run_times": {"this_property": ["r²SCAN single point with band energies, 13 runs (28 atoms, 108 k-points): from 40 s (bands at 320 k-points) to 2.3 min (bands at 644 k-points) on 16 vCPUs, summing to 18 min.", "BoltzTraP2, band interpolation and Boltzmann transport, 5 runs (28 atoms, 7 bands): from 3 s (60 irreducible k-points) to 32 s (2,573 irreducible k-points) on 4 vCPUs (AMD EPYC), summing to 49 s.", "Together these used 4.8 vCPU-hours."]}}